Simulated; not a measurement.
{"formula": "K2Cr3O10", "space_group": "P2_1/c", "property": "orbital make-up of the electronic states", "method": {"name": "r²SCAN, with Löwdin's projections of the states", "program": "our DFT code", "known_error": "In our tests on 61 crystals, our DFT code and VASP agreed within 0.05 eV on a centre and 1 point on a share nine times in ten, but another choice of orbitals often changes a share by 10 to 60% of itself, and typically moves a centre by 0.1 eV, or by 0.3 for an early metal's d and 0.7 for a metal's p."}, "notes": ["Our DFT code projects the states on free atoms' orbitals, made orthogonal by Löwdin's method, and our own script averages over energy, so counts and shares are approximate.", "A shell's centre is the mean energy of the middle 80% of its filled states, over all its element's atoms, and its marks are the means around their 10% and 90% points. Its count includes its share of the bonds, so a formally empty shell has one too.", "What a shell has below the lowest energy that is counted, as in the 2s bands of N, O and F, is left out, so its count can be short.", "Energies are from the valence-band top, and states are counted down to −12 eV, or −17 for K 3p. A shell may have gaps between its marks, so its centre is a mean and needn't be a level. Weight in a distant band can pull a mark far out, and the centre too.", "The shares of the highest filled and the lowest empty state are means over any states that are degenerate with them. Those within 0.3 eV can differ, since a flatter band nearby can outweigh that state.", "The rest of the states lies in shells that aren't named, such as most elements' outer s, or in no orbital, as between the atoms. Most metals' empty p shells aren't projected on, so their neighbours' counts and shares take in part of that weight.", "The remaining notes are on the crystal's structure and ground state.", "The gap in r²SCAN is typically 20 to 30% too narrow, by our tests."], "values": {"filled_shells": {"K 3p": {"electrons_per_atom": 6.0, "centre_eV": -10.68, "lower_mark_eV": -10.8, "upper_mark_eV": -10.5}, "Cr 3d": {"electrons_per_atom": 3.9, "centre_eV": -3.68, "lower_mark_eV": -4.8, "upper_mark_eV": -2.6}, "O 2p": {"electrons_per_atom": 4.6, "centre_eV": -2.19, "lower_mark_eV": -4.3, "upper_mark_eV": -0.5}}, "shares_within_0.3_eV_of_the_valence_band_top_percent": {"O 2p": 99, "the rest": 1}, "shares_within_0.3_eV_of_the_conduction_band_bottom_percent": {"Cr 3d": 56, "O 2p": 39, "the rest": 5}, "shares_of_the_highest_filled_state_percent": {"O 2p": 99, "the rest": 1}, "shares_of_the_lowest_empty_state_percent": {"Cr 3d": 57, "O 2p": 38, "the rest": 5}}, "structure": {"cell": {"a": 7.405, "b": 17.621, "c": 9.599, "beta": 130.03}, "sites": [["K", "4e", 0.0155, 0.0928, 0.3773], ["K", "4e", 0.4227, 0.2014, 0.941], ["Cr", "4e", 0.0554, 0.7201, 0.5282], ["Cr", "4e", 0.2438, 0.5881, 0.8331], ["Cr", "4e", 0.4161, 0.5029, 0.6524], ["O", "4e", 0.0413, 0.6407, 0.6395], ["O", "4e", 0.0738, 0.6926, 0.3782], ["O", "4e", 0.1364, 0.5657, 0.9263], ["O", "4e", 0.1791, 0.2303, 0.5648], ["O", "4e", 0.1969, 0.5232, 0.4469], ["O", "4e", 0.3154, 0.5063, 0.7823], ["O", "4e", 0.2832, 0.7314, 0.1802], ["O", "4e", 0.3818, 0.0664, 0.7614], ["O", "4e", 0.4724, 0.6382, 0.9669], ["O", "4e", 0.4849, 0.5799, 0.3337]], "relaxed_in": "r²SCAN", "starting_structure": "a measured one from the Crystallography Open Database"}, "ground_state": {"method": "r²SCAN", "program": "our DFT code", "energy_above_hull_meV_per_atom": 17, "magnetic_order": "none"}, "notes_on_the_results": {"notes": ["The highest energy at which K 3p holds most of the states is −10.49 eV, and the next band begins 5.35 eV above that."]}, "run_times": {"this_property": ["Our DFT code, r²SCAN single point with density of states (60 atoms, 48 k-points, 256-point k-mesh for the density of states): 7.7 min on 16 vCPUs (AMD EPYC)."]}}